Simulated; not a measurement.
{"formula": "KCaAsO4·8H2O", "space_group": "Amm2", "property": "spin–orbit splittings at the band edges", "method": {"name": "r²SCAN with spin–orbit coupling", "program": "dft", "known_error": "In our tests on 11 semiconductors with no atom heavier than tellurium, r²SCAN's split-off energies were typically 5% under the measured ones (in Carrier and Wei, arXiv:cond-mat/0403409), while its gaps are usually too narrow, and its spin splittings have had only one test against measurement (Sakano et al., arXiv:1205.3005)."}, "notes": ["The bands, and so the gap, were made self-consistent with spin–orbit coupling, with no atom moved.", "Coordinates of k are in the reciprocal axes of the conventional cell.", "The remaining notes are on the crystal's structure and ground state.", "The gap in r²SCAN+rVV10 is typically 20 to 30% too narrow, by our tests."], "values": {"r²SCAN_gap_without_the_coupling_eV": 5.14, "r²SCAN_gap_with_the_coupling_eV": 5.14, "valence_top_at": "zone-boundary point k = (0, 0, 1)", "conduction_bottom_at": "Γ", "valence_spin_splitting_meV": 0, "valence_spin_splitting_coefficient_α_eV_Å": "under 0.05", "conduction_spin_splitting_meV": 0, "conduction_spin_splitting_coefficient_α_eV_Å": "under 0.05"}, "structure": {"cell": {"a": 7.055, "b": 7.052, "c": 11.568}, "sites": [["K", "2a", 0, 0, -0.0012], ["Ca", "2a", 0, 0, 0.3077], ["H", "8f", 0.1111, 0.1477, 0.6587], ["H", "8f", 0.2709, 0.1506, 0.482], ["H", "8f", 0.3243, 0.2456, 0.8653], ["H", "8f", 0.3564, 0.1103, 0.2013], ["As", "2b", 0.5, 0, 0.6837], ["O", "4c", 0.2786, 0, 0.1811], ["O", "4c", 0.3005, 0, 0.6021], ["O", "4d", 0, 0.2225, 0.6812], ["O", "4e", 0.5, 0.2009, 0.7642], ["O", "8f", 0.2169, 0.2131, 0.4136]], "relaxed_in": "r²SCAN+rVV10", "starting_structure": "a calculated one from the Materials Project"}, "ground_state": {"method": "r²SCAN+rVV10", "program": "dft", "energy_above_hull_meV_per_atom": 0, "magnetic_order": "none"}, "notes_on_the_results": {"notes": ["Without the coupling, the valence edge at the zone-boundary point k = (0, 0, 1) has three levels within 240 meV. With it, the second pair of levels there lies 135 meV lower than the first, and the third 241 meV lower. The closest fit to one threefold level has a split-off energy of 14 meV. That doesn't count as a value, since unrelated levels can fit so small an energy by chance.", "Without the coupling, the conduction edge isn't a threefold level that lies clear of the other bands, so it gets no split-off energy.", "Spins at the valence edge: the band's two branches lie within 1 meV of each other. Near the zone-boundary point k = (0, 0, 1) they have no splitting that is linear in k, or one with a coefficient under 0.05 eV Å. The fit gives about 0.010, which is too small to be resolved here.", "Spins at the conduction edge: the band's two branches lie within 1 meV of each other. Near Γ they have no splitting that is linear in k, or one with a coefficient under 0.05 eV Å."]}, "run_times": {"this_property": ["r²SCAN single point (31 atoms, 36 k-points): 18 s on 4 vCPUs (Intel Xeon).", "r²SCAN single point (31 atoms, 128 k-points): 14 s on 16 vCPUs (Intel Xeon).", "r²SCAN single point with band energies (31 atoms, 36 k-points, bands at 55 k-points): 18 s on 16 vCPUs (Intel Xeon).", "r²SCAN single point with band energies (31 atoms, 36 k-points, bands at 8 k-points): 28 s on 4 vCPUs (Intel Xeon).", "r²SCAN+SOC single point with band energies (31 atoms, 36 k-points, with a search for the band edges over many further k-points): 35 s on 16 vCPUs (AMD EPYC).", "Together these used 21 vCPU-minutes."]}}